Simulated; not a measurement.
{"fragment": "Mo(CH3C(CH2)(CH3)N)((CH3)3CN)(N(CH3)2)2", "formula": "MoC12H29N4", "face": "hexagonal MoSi₂(10-11)", "about": "Part of a network of reactions for the thermal atomic layer deposition of MoSi2 on itself. The slab was cut from the crystal at rev-vdW-DF2's lattice (a = 4.612, c = 6.600 Å), and is 6.8 Å thick, with its lowest 45% of atoms held and Si outermost. In rev-vdW-DF2 it had the lowest surface energy, by only 0.7%, of 24 endings of 6 low-index faces that aren't polar, each in its smallest cell, at chemical potentials midway between those of the film's equilibria with its two neighbouring solids. In rev-vdW-DF2's tests of this slab with Cl, CO and an adatom, a finer k-mesh than the energies' moved an energy of adsorption by up to 0.02 eV (1.5%), a wider cell (where the site was the same) by 0.02 eV (1.3%), and more held layers by 0.03 eV (2.0%), where the percentages are of those energies' mean size. The solid MoSi2 of a cycle's reactions is the usual form, against which this one's static energy is +0.028 eV an atom in rev-vdW-DF2. The film is taken to be this form of the crystal, though it may grow in another, or be amorphous.", "method": "Plane-wave PAW DFT. rev-vdW-DF2 made the structures and vibrations, from starts that learned potentials proposed, and r²SCAN+rVV10, optB88-vdW and RPBE are single points on those structures. optB88-vdW is close kin to rev-vdW-DF2, so their agreement shows little, and RPBE has no dispersion, so it binds large fragments too weakly. A star marks what is adsorbed. Each fragment is alone in its cell on a clean face, where a film that grows is crowded and rough. Energies are electronic, with no zero-point energy unless they say so. The slab is Mo30Si70, with its lowest 45 atoms held, in a cell of 1.78 nm² by 25 Å, with a dipole correction. Its k-mesh is 2×2 shifted for structures and 2×2 shifted for energies, which are extrapolated from a Gaussian smearing of 0.2 eV. Each energy had a search for lower electronic states. rev-vdW-DF2's also tested for a magnet, and the other methods have spin only where it found one. Free molecules and solids were relaxed in rev-vdW-DF2 too, in cells and meshes of their own, and each method has one cutoff for them and the slab. Atoms count as bonded within 1.22 times the sum of their covalent radii plus 0.1 Å, and hollows of different stacking aren't told apart. Wavenumbers are with the slab held still, so by the reduced mass the stretch of a bond to one of its atoms is too low, by up to about half where that atom is much the lighter.", "search": "The learned potential PET-MAD relaxed 112 starts, which were made by docking it at random sites. It then tried 96 changes to the lowest. Another learned potential relaxed 144 more starts. DFT relaxed 4 of the proposed structures.", "known_errors": ["Against 9 binding energies of H, O and small molecules on Ru, Rh and Ir, derived from measurements, the mean absolute error was 0.33 eV (29% of the mean size) in rev-vdW-DF2, 0.49 (43%) in r²SCAN+rVV10, 0.33 (29%) in optB88-vdW and 0.29 (25%) in RPBE. In rev-vdW-DF2, all of them were too strong. RPBE's error is mostly that of NH₃ and two alkanes, which it binds too weakly or not at all. In rev-vdW-DF2, 7 differences between them of over 0.2 eV (0.61 on average) were 25% off, and 100% had the right sign. So rev-vdW-DF2 missed our pass mark (0.2 eV and 25%, with differences under 50% off and 85% right in sign). Trends between faces are barely tested. No measured case had a halogen, a precursor or a large ligand, or was on Mo or a compound.", "In all 26 whole reactions that were checked against tabulated enthalpies (of metal halides, carbonyls and RuO₄), all four methods put the way from the gaseous precursor to the film too far uphill, by a mean 1.6 to 1.9 eV a molecule (47% to 57% of the mean size). Their spread doesn't show this error, and how it's shared among the steps is unknown.", "A random 75 early fragments were searched again, about three times as hard and from another seed. In rev-vdW-DF2 that found a state over 0.1 eV lower (3% of a mean formation energy) in 6 of them, by at most 0.8 eV. The larger ones among them had had about 50 to 65 starts on PET-MAD, where later ones have 112."], "first_starts_that_became_something_else_on_PET-MAD": {"Mo(CH3C(CH2)(CH3)N)((CH3)3CN)(N(CH3)2)* + N(CH3)2*": 20, "Mo((CH3)3CN)(N(CH3)2)2* + CH3C(CH2)(CH3)N*": 5, "Mo(cyclo[C(CH3)2CH2N])((CH3)3CN)(N(CH3)2)* + N(CH3)2*": 2, "Mo(CH3C(CH2)(CH3)N)(N(CH3)2)2* + (CH3)3CN*": 2, "others": 9}, "formation_energy_eV": {"reaction": "Mo(solid) + 12 CH4(g) + 4 NH3(g) → Mo(CH3C(CH2)(CH3)N)((CH3)3CN)(N(CH3)2)2* + 15.5 H2(g)", "rev-vdW-DF2": 8.01, "r²SCAN+rVV10": 8.96, "optB88-vdW": 7.6, "RPBE": 14.29, "range": "6.69 eV, 69% of their mean size (1.36 eV without RPBE)", "signs": "agree"}, "in_rev-vdW-DF2": {"bonded": "Mo to 1 Mo and 3 Si; C to 1 Si; H to 1 Mo; N to 1 Mo and 1 Si; N to 1 Si (×2)", "bonds_to_the_slab_Å": {"Mo1–Si(s)": [2.64, 2.76, 2.87], "Mo1–Mo(s)": [2.92], "C2–Si(s)": [1.91], "H3–Mo(s)": [2.0], "N14–Si(s)": [1.82], "N14–Mo(s)": [2.29], "N28–Si(s)": [1.79], "N33–Si(s)": [1.83]}, "own_bonds_Å": {"C2–H3": 1.15, "C2–C5": 1.55, "C5–C6": 1.54, "C5–C10": 1.52, "Mo1–N14": 2.23, "C5–N14": 1.53, "C15–C19": 1.54, "C19–C20": 1.53, "C19–C24": 1.54, "Mo1–N28": 1.96, "C19–N28": 1.52, "Mo1–N33": 2.42, "C29–N33": 1.49, "N33–C34": 1.48, "Mo1–N42": 2.01, "C38–N42": 1.46, "N42–C43": 1.46}, "bader_charge_e": -2.51, "bader_charges_e": {"Mo1": 1.45, "C2": -0.69, "C5": 0.31, "C6": 0.0, "C10": 0.02, "N14": -1.46, "C15": 0.01, "C19": 0.32, "C20": 0.03, "C24": 0.01, "N28": -1.43, "C29": 0.28, "N33": -1.36, "C34": 0.3, "C38": 0.33, "N42": -1.04, "C43": 0.34}, "work_function_eV": {"clean": 5.08, "with_it": 3.7}, "d_band_centre_of_the_bonded_atoms_when_clean_eV": -0.18, "largest_move_of_a_slab_atom_Å": 0.72, "poses_and_their_eV_above_it_on_the_structures_mesh": [["Mo to 1 Mo and 3 Si; C to 1 Si; H to 1 Mo; N to 1 Mo and 1 Si; N to 1 Si (×2)", 0.0], ["Mo to 1 Mo and 3 Si; C to 1 Si; N to 1 Mo and 1 Si; N to 1 Si (×3)", 0.73]], "structure_Å": "Mo1 0.00 0.00 1.37; C2 4.28 1.63 0.77; H3 3.71 2.54 0.36; H4 4.98 2.16 1.43; C5 3.21 0.92 1.65; C6 3.97 0.00 2.62; H7 3.32 -0.33 3.43; H8 4.42 -0.88 2.12; H9 4.80 0.57 3.07; C10 2.53 2.00 2.47; H11 1.83 1.55 3.19; H12 3.28 2.58 3.03; H13 1.98 2.69 1.82; N14 2.16 0.18 0.82; C15 -2.49 3.18 2.89; H16 -2.81 3.46 1.87; H17 -3.16 2.39 3.26; H18 -2.63 4.06 3.54; C19 -1.01 2.76 2.92; C20 -0.71 2.16 4.29; H21 0.31 1.77 4.36; H22 -0.82 2.95 5.05; H23 -1.42 1.36 4.54; C24 -0.19 4.06 2.74; H25 -0.40 4.53 1.76; H26 0.89 3.90 2.83; H27 -0.50 4.78 3.52; N28 -0.67 1.80 1.79; C29 -2.32 -2.25 2.16; H30 -1.44 -2.80 1.79; H31 -3.23 -2.73 1.74; H32 -2.37 -2.33 3.25; N33 -2.24 -0.82 1.76; C34 -3.31 -0.08 2.46; H35 -3.42 0.92 2.03; H36 -4.27 -0.61 2.35; H37 -3.09 0.01 3.54; C38 1.58 -2.10 3.19; H39 1.16 -3.13 3.23; H40 2.34 -2.09 2.41; H41 2.06 -1.91 4.17; N42 0.51 -1.15 2.94; C43 -0.31 -1.13 4.15; H44 -1.23 -0.56 4.01; H45 0.25 -0.67 4.98; H46 -0.57 -2.16 4.46; Mo(s) 1.19 0.99 -1.10; Si(s) -0.22 -1.21 -0.96; Si(s) -2.42 -0.61 -0.05; Si(s) -0.77 2.31 0.08; Si(s) 5.33 0.69 -0.52; Mo(s) 3.76 2.75 -1.63; Si(s) 2.90 -1.27 0.00"}, "doubts": ["Some of these results are doubtful; see the notes after them."], "notes_on_the_results": {"doubts": ["In DFT 1 of its 4 starts didn't stay whole, and the lowest of those became Mo(CH3C(CH2)(CH3)N)((CH3)3CN)(N(CH3)2)* + N(CH3)2*, so this minimum may be a high and short-lived one, whose energy is no guide to how strongly the face binds it."]}, "run_times": ["a search for a fragment's poses with the learned potential PET-MAD (146 atoms): 2,693 s on 16 vCPUs (Intel Xeon).", "relaxations with a learned potential, and not DFT (146 atoms): 43 s on one shared H100.", "rev-vdW-DF2 relaxation of a slab, 5 runs (100 to 146 atoms): 159 to 971 s each on 16 vCPUs (AMD EPYC, Intel Xeon).", "rev-vdW-DF2 single point on a slab, with a search for lower electronic states, 3 runs (100 to 146 atoms): 22 to 473 s each on 16 vCPUs (AMD EPYC, Intel Xeon).", "r²SCAN+rVV10 single point on a slab, with a search for lower electronic states, 2 runs (100 to 146 atoms): 117 to 464 s each on 16 vCPUs (AMD EPYC, Intel Xeon).", "optB88-vdW single point on a slab, with a search for lower electronic states, 2 runs (100 to 146 atoms): 34 to 69 s each on 16 vCPUs (AMD EPYC).", "RPBE single point on a slab, with a search for lower electronic states, 2 runs (100 to 146 atoms): 27 to 77 s each on 16 vCPUs (AMD EPYC, Intel Xeon).", "rev-vdW-DF2 force constants of an adsorbate by finite differences in the DFT code, 8 runs (146 atoms): 609 to 1,922 s each on 16 vCPUs (AMD EPYC, Intel Xeon)."]}